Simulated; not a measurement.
{"formula": "Mn2CoGe", "space_group": "Imm2", "property": "electric field gradients and quadrupole couplings", "method": {"name": "r²SCAN", "program": "dft", "known_error": "In our tests on 74 crystals, none a known magnet or with a U, 83 quadrupole couplings lay typically 10% from the measured ones, but small ones can be far off, and in four salts with nearly degenerate d orbitals Fe's Mössbauer splittings were mostly 1.6 to 3 times too large."}, "notes": ["The gradients are for atoms at rest. Vzz is the tensor's principal value of largest size. A coupling is the size of eQVzz/h, for the isotope's tabulated quadrupole moment Q (Stone, IAEA, INDC(NDS)-0833, 2021). A site's number counts its element's sites in the structure's order.", "The gradients are those of the magnetic state, whose order, uneven filling of the orbitals or slight distortion can give a site a gradient or an asymmetry that the structure's symmetry forbids. Where it makes a site's atoms differ, the largest is given. An NQR line leaves out the hyperfine field of that order, which would split it.", "The remaining notes are on the crystal's structure and ground state.", "r²SCAN puts the magnetic metals Cr, Fe and Co too low in energy beside many of their compounds, so one that has been made can seem unstable, most of all where that element is among its competing phases.", "r²SCAN can give a metal moments that are too large, or that the real one lacks, and can choose the wrong order.", "r²SCAN's large moments on Mn made several metals' volumes over 5% too large in our tests."], "caution": "Some of these results are doubtful; see the notes after them.", "structure": {"cell": {"a": 3.333, "b": 3.971, "c": 7.92}, "sites": [["Mn", "2a", 0, 0, 0], ["Mn", "2b", 0, 0.5, 0.2506], ["Co", "2a", 0, 0, 0.5024], ["Ge", "2b", 0, 0.5, 0.7565]], "relaxed_in": "r²SCAN", "starting_structure": "a calculated one from the Materials Project"}, "values": {"sites": {"Mn1": {"Vzz_1e21_V_per_m2": -2.17, "asymmetry": 0.09, "isotope": "55Mn", "quadrupole_coupling_size_MHz": 17.3, "highest_NQR_line_MHz": 5.18}, "Mn2": {"Vzz_1e21_V_per_m2": -3.62, "asymmetry": 0.22, "isotope": "55Mn", "quadrupole_coupling_size_MHz": 28.9, "highest_NQR_line_MHz": 8.59}, "Co": {"Vzz_1e21_V_per_m2": -3.18, "asymmetry": 0.61, "Vzz_axis": "along b", "isotope": "59Co", "quadrupole_coupling_size_MHz": 32.3, "highest_NQR_line_MHz": 6.65}, "Ge": {"Vzz_1e21_V_per_m2": 2.6, "asymmetry": 0.56, "isotope": "73Ge", "quadrupole_coupling_size_MHz": 12.3, "highest_NQR_line_MHz": 2.0}}}, "ground_state": {"method": "r²SCAN", "program": "dft", "energy_above_hull_meV_per_atom": 76, "magnetic_order": "antiferromagnetic"}, "notes_on_the_results": {"notes": ["By Löwdin's projections, Co's d orbitals hold 7.83 electrons, and dxy + dx²−y² − (dxz + dyz)/2 − dz² is −0.08, with z along the axis of Vzz. These counts move charge from anions to cations, so they compare only between sites with like neighbours, and to about 0.03 electron. A positive imbalance makes Vzz more positive, but uneven p orbitals, which aren't counted, often outweigh it.", "At Mn1, Mn2 and Ge, a coarser mesh of k-points may change the gradient by up to a quarter, or by 0.04 × 10²¹ V/m² where it is small.", "The remaining notes are on the crystal's structure and ground state.", "The crystal's relaxation began in space group F-43m with 4 atoms in the primitive cell, and didn't keep that symmetry.", "Against the structure on which the magnetic orders were first compared, the lowest one's relaxation strains the crystal by up to 27.9%."]}, "run_times": {"this_property": ["r²SCAN single point with electric field gradients, 2 runs (8 atoms, spin-polarised): 50 s (1,728 k-points) and 3.8 min (3,780 k-points) on 16 vCPUs.", "r²SCAN single point (8 atoms, 840 k-points, spin-polarised): 42 s on 16 vCPUs (AMD EPYC).", "Together these used 85 vCPU-minutes."]}}